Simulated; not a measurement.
{"formula": "Cs2Y2Te3Se", "space_group": "P3m1", "property": "refractive index and optical absorption", "method": {"name": "r²SCAN+rVV10 by independent particles, moved to HSE06's gap, without excitons, local fields, phonons or spin–orbit coupling", "program": "dft", "known_error": "In our tests on 54 crystals with direct gaps over 1.2 eV, it missed the refractive index measured below the gap by 3% on average, while Abbe numbers were about a quarter too high, and absorption near the edge was often only half the measured."}, "notes": ["If p, d or f levels of Te form a band edge, spin–orbit coupling mixes them, which can brighten a weak or forbidden transition, though not one that parity forbids, and can shrink the spread between polarisations.", "The onsets share the error of HSE06's gap. In our tests on 150 semiconductors to which it gave 1 to 4 eV, HSE06 missed the measured gap by 0.3 eV on average, and was up to about 1 eV too narrow in ionic ones.", "The remaining notes are on the crystal's structure and ground state.", "The gap in r²SCAN+rVV10 is typically 20 to 30% too narrow, by our tests.", "With spin–orbit coupling a gap in r²SCAN+rVV10 is usually too narrow, so it needn't be nearer the real one than the gap without."], "caution": "Some of these results are doubtful; see the notes after them.", "values": {"refractive_index_at_long_wavelengths": 2.43, "electronic_permittivity": 5.9, "refractive_index_at_589_nm": 2.68, "refractive_index_at_589_nm_by_polarisation": {"across c": 2.74, "along c": 2.57}, "birefringence_at_long_wavelengths": 0.086, "birefringence_at_589_nm": 0.169, "abbe_number": null, "onset_of_direct_absorption_at_1_per_μm_eV": 2.79, "onset_above_band_gap_eV": 0.93, "onset_of_direct_absorption_at_10_per_μm_eV": 2.92, "direct_absorption_at_589_nm_per_μm": 0, "efficiency_of_an_ideal_solar_cell_0.5_μm_thick_by_direct_absorption_percent": 4.6}, "structure": {"cell": {"a": 4.421, "c": 17.453}, "sites": [["Cs", "1a", 0, 0, 0], ["Cs", "1b", "1/3", "2/3", 0.487], ["Y", "1c", "2/3", "1/3", 0.2298], ["Y", "1c", "2/3", "1/3", 0.7436], ["Te", "1a", 0, 0, 0.33], ["Te", "1a", 0, 0, 0.6444], ["Te", "1b", "1/3", "2/3", 0.8429], ["Se", "1b", "1/3", "2/3", 0.1466]], "relaxed_in": "r²SCAN+rVV10", "starting_structure": "a calculated one from the Open Quantum Materials Database"}, "ground_state": {"method": "r²SCAN+rVV10", "program": "dft", "energy_above_hull_meV_per_atom": 11, "magnetic_order": "none"}, "notes_on_the_results": {"notes": ["Every transition is moved up by 0.41 eV, which makes the least direct gap 2.64 eV, as in HSE06. The band gap in HSE06 is 1.86 eV, and without phonons nothing is absorbed between the two.", "The transition across r²SCAN+rVV10's least direct gap, at Γ, is weak: its Kane energy 2|p|²/m is 0.13 eV, as a mean over polarisations (0.19 across c and 0.00 along c). That is summed over the 2 transitions within about 0.03 eV of the lowest. The first transition at that point whose mean Kane energy is 1 eV or more lies 0.38 eV higher.", "Some polarisation reaches 1 per μm at 2.79 eV, and at 3.00 eV all of them do, a spread of 0.21 eV. By axis, it is first reached at 2.79 eV across c and 3.00 eV along c.", "Up to 10 eV, the mean ε₂, smoothed by 0.1 eV, has peaks of 8.3 at 3.3 eV and 8.6 at 6.0 eV.", "The mean index rises by 0.3046 from 656 to 486 nm, for an Abbe number of 5.5, which doesn't count, since the crystal absorbs at or near those wavelengths.", "Sunlight (AM1.5G) offers 17.9 mA/cm² above the band gap of 1.86 eV, of which a film 500 nm thick on a mirror, with no reflection at its front, absorbs 3.3 by direct transitions. With only the radiative loss of a perfect absorber with that gap, a film's efficiency would be 4.6%. With so indirect a gap a real film also absorbs with a phonon's help, as silicon does, and could be far more efficient.", "Spin–orbit coupling, which is left out, narrows the least direct gap by 0.32 eV, and may move the onsets by as much. A solar cell's efficiency could be far from this one."]}, "run_times": {"this_property": ["HSE06 single point with band energies (8 atoms, 72 k-points, bands at 1 k-point): 42 s on 16 vCPUs (Intel Xeon).", "r²SCAN+rVV10 single point with independent-particle optics (8 atoms, 98 k-points, 113 bands, k·p interpolation between the k-points): 67 s on 4 vCPUs (Intel Xeon).", "r²SCAN+rVV10 single point with independent-particle optics (8 atoms, 98 k-points, 1 k-point for the optics, 28 empty bands): 46 s on 4 vCPUs (Intel Xeon).", "Together these used 19 vCPU-minutes."]}}